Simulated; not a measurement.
{"series": "Crystals in P-62m with 3 Ru, 3 Zr and 1+2 X in the primitive cell: Hall coefficients", "what_changes": "the element X, and at times its site or the structure's type", "about": "These values are gathered from the members' own records, and the series may have further members that aren't given here. A pair of members is compared in the methods that have both. The methods disagree on it if two put it in opposite orders, each by more than any stated margin, and it's otherwise too close to tell if one is within that margin. Signs are counted likewise. A percentage is null where the mean size is within the margin. Agreement between methods doesn't show that they're right.", "quantities": [{"quantity": "the mean weak-field Hall coefficient at 295 K, for equal mean free paths, in 1e-10 m³/C", "methods_and_checks": ["Plane-wave PAW DFT, on perfect crystals at zero pressure, some of which may really be disordered, or stable only at another pressure or temperature. The main method is r²SCAN. Every method takes the main one's 0 K lattice. The transport is semiclassical, and the scattering isn't calculated: all states are assumed to have equal paths. The mean is a third of the Hall tensor's trace, and is negative for electrons. Our Hall coefficients missed their lab check, which was fixed beforehand for equal paths. In 15 nonmagnetic compounds at room temperature, two of them silicides and none an aluminide, the main method's differed from the measured ones by a median 59%, with one sign wrong, and 5 of 14 elements' signs were wrong too. For equal times the compounds' differed by 57%, with no sign wrong. With the phonons' own scattering they differed by 39%, with no sign wrong, in the 14 that gave a value. Most of the measurements are of films or were read off figures, and three doubtful ones were left out. Other studies of three of our worst misses, which we looked for only afterwards, differ from those used by up to tenfold and lie nearer to ours, so these figures may overstate our errors up to twofold."], "members": [{"member": "ZrRuSi (P-62m)", "note": "In HSE06 the program warned of a possible lower state, with a gap or unpaired spins, though true metals can get that warning too. None was searched for. In r²SCAN its ρλ differs 6.2-fold between directions, so a polycrystal's Hall coefficient can lie far from this mean.", "r²SCAN": -3.22, "PBEsol": -2.76, "LAK": -3.44, "HSE06": -3.98, "r²SCAN with spin–orbit coupling": -3.19}, {"member": "ZrRuP (P-62m)", "note": "In HSE06 the program warned of a possible lower state, with a gap or unpaired spins, though true metals can get that warning too. None was searched for. For a field along at least one axis, the Hall coefficient's sign depends on the scattering. In r²SCAN its ρλ differs 4.3-fold between directions, so a polycrystal's Hall coefficient can lie far from this mean.", "r²SCAN": 6.76, "PBEsol": 7.68, "LAK": 5.77, "HSE06": 4.98, "r²SCAN with spin–orbit coupling": 6.56}, {"member": "ZrRuAs (P-62m)", "note": "In HSE06 the program warned of a possible lower state, with a gap or unpaired spins, though true metals can get that warning too. None was searched for. In r²SCAN its ρλ differs 4.4-fold between directions, so a polycrystal's Hall coefficient can lie far from this mean.", "r²SCAN": 6.73, "PBEsol": 7.35, "LAK": 5.83, "HSE06": 6.03, "r²SCAN with spin–orbit coupling": 6.54}], "agreement": {"margin": 0.05, "all methods": {"on_each_member's_sign": {"agree": 3, "disagree": 0}, "on_each_pair's_order": {"agree": 2, "disagree": 1}}, "PBEsol against r²SCAN": {"on_each_member's_sign": {"agree": 3, "disagree": 0}, "on_each_pair's_order": {"agree": 2, "disagree": 0, "too_close_to_tell": 1}, "mean_difference": 0.667, "mean_absolute_difference_as_percent_of_the_mean_size": 12.0, "mean_absolute_difference_in_changes_between_members_as_percent_of_their_mean_size": 4.6}, "LAK against r²SCAN": {"on_each_member's_sign": {"agree": 3, "disagree": 0}, "on_each_pair's_order": {"agree": 2, "disagree": 0, "too_close_to_tell": 1}, "mean_difference": -0.703, "mean_absolute_difference_as_percent_of_the_mean_size": 12.6, "mean_absolute_difference_in_changes_between_members_as_percent_of_their_mean_size": 7.7}, "HSE06 against r²SCAN": {"on_each_member's_sign": {"agree": 3, "disagree": 0}, "on_each_pair's_order": {"agree": 2, "disagree": 0, "too_close_to_tell": 1}, "mean_difference": -1.08, "mean_absolute_difference_as_percent_of_the_mean_size": 19.4, "mean_absolute_difference_in_changes_between_members_as_percent_of_their_mean_size": 10.8}, "r²SCAN with spin–orbit coupling against r²SCAN": {"on_each_member's_sign": {"agree": 3, "disagree": 0}, "on_each_pair's_order": {"agree": 2, "disagree": 0, "too_close_to_tell": 1}, "mean_difference": -0.12, "mean_absolute_difference_as_percent_of_the_mean_size": 2.5, "mean_absolute_difference_in_changes_between_members_as_percent_of_their_mean_size": 2.3}}}, {"quantity": "the mean weak-field Hall coefficient at 295 K, for equal relaxation times, in 1e-10 m³/C", "methods_and_checks": ["Plane-wave PAW DFT, on perfect crystals at zero pressure, some of which may really be disordered, or stable only at another pressure or temperature. The main method is r²SCAN. Every method takes the main one's 0 K lattice. The transport is semiclassical, and the scattering isn't calculated: all states are assumed to have equal times. The mean is a third of the Hall tensor's trace, and is negative for electrons. Our Hall coefficients missed their lab check, which was fixed beforehand for equal paths. In 15 nonmagnetic compounds at room temperature, two of them silicides and none an aluminide, the main method's differed from the measured ones by a median 59%, with one sign wrong, and 5 of 14 elements' signs were wrong too. For equal times the compounds' differed by 57%, with no sign wrong. With the phonons' own scattering they differed by 39%, with no sign wrong, in the 14 that gave a value. Most of the measurements are of films or were read off figures, and three doubtful ones were left out. Other studies of three of our worst misses, which we looked for only afterwards, differ from those used by up to tenfold and lie nearer to ours, so these figures may overstate our errors up to twofold."], "members": [{"member": "ZrRuSi (P-62m)", "note": "In HSE06 the program warned of a possible lower state, with a gap or unpaired spins, though true metals can get that warning too. None was searched for. In r²SCAN its ρλ differs 6.2-fold between directions, so a polycrystal's Hall coefficient can lie far from this mean.", "r²SCAN": -3.03, "PBEsol": -2.52, "LAK": -3.25, "HSE06": -3.37, "r²SCAN with spin–orbit coupling": -3.06}, {"member": "ZrRuP (P-62m)", "note": "In HSE06 the program warned of a possible lower state, with a gap or unpaired spins, though true metals can get that warning too. None was searched for. For a field along at least one axis, the Hall coefficient's sign depends on the scattering. In r²SCAN its ρλ differs 4.3-fold between directions, so a polycrystal's Hall coefficient can lie far from this mean.", "r²SCAN": 5.97, "PBEsol": 6.59, "LAK": 5.51, "HSE06": 6.15, "r²SCAN with spin–orbit coupling": 5.53}, {"member": "ZrRuAs (P-62m)", "note": "In HSE06 the program warned of a possible lower state, with a gap or unpaired spins, though true metals can get that warning too. None was searched for. In r²SCAN its ρλ differs 4.4-fold between directions, so a polycrystal's Hall coefficient can lie far from this mean.", "r²SCAN": 6.34, "PBEsol": 6.5, "LAK": 6.21, "HSE06": 6.67, "r²SCAN with spin–orbit coupling": 5.93}], "agreement": {"margin": 0.05, "all methods": {"on_each_member's_sign": {"agree": 3, "disagree": 0}, "on_each_pair's_order": {"agree": 2, "disagree": 1}}, "PBEsol against r²SCAN": {"on_each_member's_sign": {"agree": 3, "disagree": 0}, "on_each_pair's_order": {"agree": 2, "disagree": 1}, "mean_difference": 0.43, "mean_absolute_difference_as_percent_of_the_mean_size": 8.4, "mean_absolute_difference_in_changes_between_members_as_percent_of_their_mean_size": 4.9}, "LAK against r²SCAN": {"on_each_member's_sign": {"agree": 3, "disagree": 0}, "on_each_pair's_order": {"agree": 3, "disagree": 0}, "mean_difference": -0.27, "mean_absolute_difference_as_percent_of_the_mean_size": 5.3, "mean_absolute_difference_in_changes_between_members_as_percent_of_their_mean_size": 3.5}, "HSE06 against r²SCAN": {"on_each_member's_sign": {"agree": 3, "disagree": 0}, "on_each_pair's_order": {"agree": 3, "disagree": 0}, "mean_difference": 0.0567, "mean_absolute_difference_as_percent_of_the_mean_size": 5.5, "mean_absolute_difference_in_changes_between_members_as_percent_of_their_mean_size": 7.2}, "r²SCAN with spin–orbit coupling against r²SCAN": {"on_each_member's_sign": {"agree": 3, "disagree": 0}, "on_each_pair's_order": {"agree": 3, "disagree": 0}, "mean_difference": -0.293, "mean_absolute_difference_as_percent_of_the_mean_size": 5.7, "mean_absolute_difference_in_changes_between_members_as_percent_of_their_mean_size": 4.4}}}, {"quantity": "the transverse magnetoresistance at 295 K, in 10 T and for a path of 10 nm, in %", "methods_and_checks": ["Plane-wave PAW DFT, on perfect crystals at zero pressure, some of which may really be disordered, or stable only at another pressure or temperature. The main method is r²SCAN. Every method takes the main one's 0 K lattice. The transport is semiclassical, and the scattering isn't calculated: all states are assumed to have equal paths. It's a mean over three axes at right angles, and has no lab check."], "members": [{"member": "ZrRuSi (P-62m)", "note": "In HSE06 the program warned of a possible lower state, with a gap or unpaired spins, though true metals can get that warning too. None was searched for.", "r²SCAN": 1.8, "PBEsol": 1.8, "LAK": 1.8, "HSE06": 1.7, "r²SCAN with spin–orbit coupling": 1.7}, {"member": "ZrRuP (P-62m)", "note": "In HSE06 the program warned of a possible lower state, with a gap or unpaired spins, though true metals can get that warning too. None was searched for.", "r²SCAN": 2.6, "PBEsol": 2.7, "LAK": 2.4, "HSE06": 1.6, "r²SCAN with spin–orbit coupling": 2.5}, {"member": "ZrRuAs (P-62m)", "note": "In HSE06 the program warned of a possible lower state, with a gap or unpaired spins, though true metals can get that warning too. None was searched for.", "r²SCAN": 2.7, "PBEsol": 2.9, "LAK": 2.4, "HSE06": 1.6, "r²SCAN with spin–orbit coupling": 2.5}], "agreement": {"margin": 0.01, "all methods": {"on_each_member's_sign": {"agree": 3, "disagree": 0}, "on_each_pair's_order": {"agree": 0, "disagree": 2, "too_close_to_tell": 1}}, "PBEsol against r²SCAN": {"on_each_member's_sign": {"agree": 3, "disagree": 0}, "on_each_pair's_order": {"agree": 3, "disagree": 0}, "mean_difference": 0.1, "mean_absolute_difference_as_percent_of_the_mean_size": 4.2, "mean_absolute_difference_in_changes_between_members_as_percent_of_their_mean_size": 22.2}, "LAK against r²SCAN": {"on_each_member's_sign": {"agree": 3, "disagree": 0}, "on_each_pair's_order": {"agree": 2, "disagree": 0, "too_close_to_tell": 1}, "mean_difference": -0.167, "mean_absolute_difference_as_percent_of_the_mean_size": 7.0, "mean_absolute_difference_in_changes_between_members_as_percent_of_their_mean_size": 33.3}, "HSE06 against r²SCAN": {"on_each_member's_sign": {"agree": 3, "disagree": 0}, "on_each_pair's_order": {"agree": 0, "disagree": 2, "too_close_to_tell": 1}, "mean_difference": -0.733, "mean_absolute_difference_as_percent_of_the_mean_size": 31.0, "mean_absolute_difference_in_changes_between_members_as_percent_of_their_mean_size": 111.1}, "r²SCAN with spin–orbit coupling against r²SCAN": {"on_each_member's_sign": {"agree": 3, "disagree": 0}, "on_each_pair's_order": {"agree": 2, "disagree": 0, "too_close_to_tell": 1}, "mean_difference": -0.133, "mean_absolute_difference_as_percent_of_the_mean_size": 5.6, "mean_absolute_difference_in_changes_between_members_as_percent_of_their_mean_size": 11.1}}}]}